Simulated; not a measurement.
{"title": "A matched pair for the selective deposition of Ru: Ru(dmbd)(CO)₃, with Hacac as the inhibitor, on Ru(0001) and on SiOCH", "precursor": "Ru(dmbd)(CO)₃ [tricarbonyl(2,3-dimethylbutadiene)ruthenium]", "inhibitor": "Hacac [acetylacetone (enol)]", "co-reactant": "H₂ [hydrogen]", "series": ["Selective deposition: each precursor, after Hacac [acetylacetone (enol)], on two surfaces. The first is bare Ru(0001), and the second is methylated amorphous SiO₂ (a model of SiOCH), with 2.8 Si–CH₃ and 1.4 OH per nm²", "Selective deposition: Ru(dmbd)(CO)₃ [tricarbonyl(2,3-dimethylbutadiene)ruthenium], after each inhibitor, on two surfaces. The first is bare Ru(0001), and the second is methylated amorphous SiO₂ (a model of SiOCH), with 2.8 Si–CH₃ and 1.4 OH per nm²"], "method": "Plane-wave PAW DFT, on periodic slabs. Learned potentials quenched any glass and proposed the poses and paths, and r²SCAN+rVV10 refined the lowest, so it gives the structures, bond lengths and charges. The other functionals' energies are single points on those structures, with hybrids only where the slab has a gap. A lower pose or path may exist, and only a few sorts of first reaction were searched. On a layer those were up to three sorts at what is left of the surface, and one attack on the inhibitor.", "known_errors": "Such calculations failed our test of whether they predict a measured selectivity. A kinetic rule, which we fixed beforehand, turned their energies into a call of growth on one surface, on the other, or with no selectivity. It was right for 22 of 50 published cases (44%), where always saying “no selectivity” is right for 25. Of the 25 selective cases it got 6 and had 3 backwards, and it called 9 of the other 25 selective. Where all the functionals agreed it was right for 19 of 38. On 24 further cases it got 11, as does that same guess. This tests the slabs, the energies and that rule together, and says nothing of any one energy's accuracy. The simpler comparisons of rates that are given here weren't tested themselves, and neither they nor the methods' agreement should be read as a forecast of whether or where a film grows. Each surface is one small, ideal patch, which is taken to stay as it is. A rate is that of the most reactive site that was found, however scarce, so a face with few such sites can seem as reactive as one with many. Steps, grain boundaries, dirt, later reactions, the precursor's decomposition in the gas and the growth of nuclei are left out, so a ratio of first steps' rates isn't a film's selectivity. This method's transition states missed our check against measurements: r²SCAN+rVV10 put 18 of 19, mostly of small molecules on silicon and metals, lower against the gas than experiments do, and was off by 0.38 eV on average (76% of their mean size, or 3.7 decades in a rate at 250 °C), and rev-vdW-DF2 by 0.30 eV (59%). A second check judged r²SCAN+rVV10's mean errors by pass marks that we fixed beforehand. Its measurements are mostly of small molecules, and its desorptions mostly of weakly bound ones, near 200 K. The 55 free-energy barriers to desorption from metals were 22% off, mostly too high, which passes, but is no better than guessing one value for all (rev-vdW-DF2 was 30% off, mostly too low, and misses). Without Au and Ag r²SCAN+rVV10's error is 32%, which would miss. The 31 on bare oxides and graphite were 18% off, which passes (rev-vdW-DF2 was 29% off, and misses). The 20 prefactors of desorption were 1.5 decades off, mostly too high, which only just passes, but is no better than guessing one value for all. The 16 free-energy barriers to a first reaction on metals were 26% off, mostly too low, which misses (rev-vdW-DF2 was 26% off, mostly too low, and misses). The 14 free-energy barriers to a layer's decomposition on metals were 51% off, mostly too high, which misses, and is no better than guessing one value for all (rev-vdW-DF2 was 50% off, and misses). The worst was four times too high, in a perfect layer that left its fragments no free site, and 3 more layers gave no value. The 10 chances that a precursor reacts at a collision were 4.2 decades off, too high in 8, which misses, and is no better than guessing one value for all (rev-vdW-DF2 was 4.0 decades off, too high in 8, and misses). About half of those references are our estimates from the dose that saturates a face, whereas the calculation is for its best site. The 12 chances that H₂ or CH₄ reacts at a collision with a metal were 1.6 decades off, too high in 12, which passes (rev-vdW-DF2 was 1.0 decades off, too high in 10, and passes). The 43 full layers' densities were 27% off, which misses. On metals the outcome was right for 42 of 43 molecules that react on heating, and 18 of 27 that leave whole, which misses. Another 5 of its slowest cases hadn't ended. No rate was checked for a precursor of Mo, Ru or Hf, on a native oxide, or for any precursor on a layer. The SiOCH slab may not be in its lowest form. ", "definitions": "Energies are electronic ones, in eV, with no zero-point term. A binding energy, a top and a reaction energy count from the surface and the molecule apart, and are negative where they lie lower. A reaction's top is its highest saddle, or what stands in for one, and its products may lie higher still. Its barrier is that top above the whole molecule's bound state, as it's given. No barrier was searched between that state and the gas or a path's start, so the desorption barrier is taken as the binding's size. A reaction's values are those of the site where its path was followed, and its product may lie lower at another. A table of the fastest reaction's rates takes each method's own fastest at each temperature. But on a layer each reaction's way in from the gas was followed too, and gives the top where it's the harder step. A layer's loss counts from the intact layer, with any co-reactant apart. It's that of one of the better-held molecules, so a weaker one may go sooner, and the last ones later. A method that has no value for it is given r²SCAN+rVV10's in the fates. Those and the uptakes are a freshly dosed layer's, before any co-reactant. A star marks what is bound to the surface, and ·H a molecule or ligand that has taken up a hydrogen.", "rates": {"about": "Rates are by transition-state theory, from each named method's energies on r²SCAN+rVV10's structures, with a value for each temperature. The spread is the range of the methods' logarithms. rev-vdW-DF2 and optB88-vdW are close kin, so their agreement shows little. Gases are ideal, with their translation, rigid rotation, symmetry number and spin. Calculated vibrations are r²SCAN+rVV10's harmonic ones, of the whole molecule and of the surface's light atoms that it engages. A small imaginary one counts as real, and any under 50 cm⁻¹ is raised to that. Estimated vibrations come from a rule of ours, which turns a gas's rigid motions into soft vibrations and is fitted to calculated ones, so their prefactors are only typical ones. On 919 calculated states, most of them outside that fit, it misses the free energy's thermal part by 12% on average (about 13-fold in a rate at 280 °C), and by far more with bulky ligands, so it's shifted to match a like calculated state where there is one. For a bulky precursor that is bonded or reacting on an insulator's layer, that shift instead comes from fits of ours to how tightly its structure is held, made on about 4,000 calculated states. With each face left out in turn, they miss those states' thermal part by 5% on average (about threefold in a rate at 250 °C). They're less sure in the most crowded states, and at a top that is no saddle. On a conductor's layer the same fits are used, and are less sure, since they were made on insulators. They're corrected there by half of their mean miss on the clean face, for that precursor or else for others. Every site is taken to cover 0.2 nm², to match the calculated one, to ignore its neighbours and to trap each molecule that strikes it while it's empty. Desorption follows from that by detailed balance. “At once” marks a constant over kT/h, about 10¹³ s⁻¹, where this theory fails and no spread is given. A reaction's rate is how fast an unreacted site is converted for good, if that were its only reaction. A product can fall back until its by-product leaves, or until a further step uses it up, which is assumed to take a second. Only the time that a site spends unreacted is counted, so a rate can exceed that step's. A reaction with no barrier, whose product lies below the bound molecule, is taken straight from the gas, with no wait as that molecule, so its rate is an upper limit. A layer's group that leaves as a molecule counts as lost only once it's in the gas. An H atom that splits off an arriving molecule on a metal is assumed not to return. The rate includes the wait for a molecule, so it can't exceed the collisions, and methods that all reach that limit may still differ on the barrier. Tunnelling, other conformers and a weakly bound molecule's free gliding are left out, so the spread isn't the whole error. These are single steps on an ideal face, and not rates of growth.", "celsius": [150, 250, 350], "pressures_Pa": {"precursor": 10, "inhibitor": 100, "co-reactant": 100}}, "surfaces": {"Ru(0001)": {"is": "bare Ru(0001)", "work_function_eV": {"r²SCAN+rVV10": 5.15}}, "SiOCH": {"is": "methylated amorphous SiO₂ (a model of SiOCH), with 2.8 Si–CH₃ and 1.4 OH per nm²", "note": "This is one patch of 1.5 nm² of one glass, whose sites differ from each other and from other patches'. It has strained small rings, and hollows about 5 Å deep. Its methyls are all on top, where a real low-k film also has them inside, and often pores.", "slab's_band_edges_from_the_vacuum_eV": {"r²SCAN+rVV10": {"highest_filled": -7.73, "lowest_empty": -1.43}, "HSE06-D3(BJ)": {"highest_filled": -8.57, "lowest_empty": -1.24}}}}, "precursor_on_the_clean_surfaces": {"Ru(0001)": {"cell": "1.01 nm², 64 atoms before the gas, 3×3 k-points and 540 eV", "whole_molecule": {"held_by": "9 bonds between its C and the face's Ru, 3 bonds between its O and the face's Ru and 3 bonds between its Ru and the face's Ru", "shortest_distances_Å": {"its C to the face's Ru": 2.13, "its O to the face's Ru": 2.13, "its Ru to the face's Ru": 2.76}, "its_most_stretched_bond": "C–O, by 9%", "bader_charge_of_the_bound_molecule_e": -1.48, "binding_energy_eV": {"r²SCAN+rVV10": -4.14, "rev-vdW-DF2": -3.49, "optB88-vdW": -3.22, "spread": "0.92 eV (22%)"}, "vibrations": "calculated", "desorption": {"log10_prefactor_per_second_at_250_C": 20.8, "log10_rate_constant_per_second": {"r²SCAN+rVV10": [-28.4, -19.0, -12.6], "rev-vdW-DF2": [-20.7, -12.7, -7.4], "optB88-vdW": [-17.4, -10.1, -5.1], "spread": [11.0, 8.9, 7.5]}}}, "fastest_reaction_by_r²SCAN+rVV10_at_250_C": {"equation": "Ru(dmbd)(CO)₃ → Ru(dmbd)(CO)₂* + CO*", "doubts": ["Some of these results are doubtful; see the notes after them."], "sort": "scission of its Ru–CO bond", "bader_charge_of_the_gas's_atoms_at_its_end_e": -1.04, "reaction_energy_eV": {"r²SCAN+rVV10": -4.6, "rev-vdW-DF2": -3.95, "optB88-vdW": -3.8, "spread": "0.80 eV (17%)"}, "vibrations": "calculated", "notes_on_the_results": {"doubts": ["No barrier was found on the path to its product, so its rate is an upper limit.", "Its reaction energy is that of a lower form of the product, to which no way was calculated."]}}, "log10_rate_of_the_fastest_reaction_per_site_per_second": {"r²SCAN+rVV10": [4.2, 4.1, 4.1], "rev-vdW-DF2": [4.2, 4.1, 4.1], "optB88-vdW": [4.2, 4.1, 4.1], "spread": [0.0, 0.0, 0.0]}, "other_reactions": [{"equation": "Ru(dmbd)(CO)₃ → C₉H₉O₃Ru* + H*, by C–H scission", "doubts": ["Some of these results are doubtful; see the notes after them."], "r²SCAN+rVV10": {"reaction_energy_eV": -4.82}, "notes_on_the_results": {"doubts": ["In its product's settled form a further bond (Ru–C) is 43% longer than in the gas, and so has all but parted.", "Its reaction energy is that of a lower form of the product, to which no way was calculated."]}}]}, "SiOCH": {"cell": "1.45 nm², 109 atoms before the gas, 1×1 k-points and 540 eV", "whole_molecule": {"held_by": "1 hydrogen bond between its O and the face's H", "shortest_distances_Å": {"its O to the face's H": 2.14}, "bader_charge_of_the_bound_molecule_e": 0.0, "binding_energy_eV": {"r²SCAN+rVV10": -0.69, "rev-vdW-DF2": -0.59, "optB88-vdW": -0.89, "HSE06-D3(BJ)": -0.77, "ωB97M-V": -0.72, "spread": "0.30 eV (43%)"}, "vibrations": "calculated", "desorption": {"log10_rate_constant_per_second": {"r²SCAN+rVV10": [11.8, "at once", "at once"], "rev-vdW-DF2": [12.9, "at once", "at once"], "optB88-vdW": [9.3, 11.1, 12.3], "HSE06-D3(BJ)": [10.8, 12.3, "at once"], "ωB97M-V": [11.3, 12.7, "at once"], "spread": [3.6, null, null]}}}, "fastest_reaction_by_r²SCAN+rVV10_at_250_C": {"equation": "O–H* + Ru(dmbd)(CO)₃ → O–Ru(CO)₃(dmbd·H)*", "doubts": ["Some of these results are doubtful; see the notes after them."], "sort": "addition of the face's O–H to its dmbd ligand and its Ru", "lengths_at_its_top_Å": {"O–H, parting": 1.56, "H–C, forming": 1.22, "Ru–O, forming": 2.97}, "bader_charge_of_the_gas's_atoms_at_its_end_e": 0.7, "barrier_eV": {"r²SCAN+rVV10": 1.22, "rev-vdW-DF2": 1.19, "optB88-vdW": 1.19, "HSE06-D3(BJ)": 1.28, "ωB97M-V": 1.23, "spread": "0.09 eV (7%)"}, "top_eV": {"r²SCAN+rVV10": 0.53, "rev-vdW-DF2": 0.6, "optB88-vdW": 0.3, "HSE06-D3(BJ)": 0.51, "ωB97M-V": 0.5, "spread": "0.30 eV (57%)"}, "reaction_energy_eV": {"r²SCAN+rVV10": -0.7, "rev-vdW-DF2": -0.55, "optB88-vdW": -0.91, "HSE06-D3(BJ)": -0.66, "ωB97M-V": -0.73, "spread": "0.36 eV (51%)"}, "vibrations": "calculated", "log10_prefactor_per_second_at_250_C": 12.1, "notes_on_the_results": {"doubts": ["By r²SCAN+rVV10 at 250 °C its product mostly falls back, so its rate rests on the assumed further step, and would be higher if that is quicker.", "A path with a saddle 0.34 eV lower was passed over, for its poorer product or its other stages."]}}, "log10_rate_of_the_fastest_reaction_per_site_per_second": {"r²SCAN+rVV10": [-9.1, -9.5, -9.6], "rev-vdW-DF2": [-10.1, -10.9, -9.9], "optB88-vdW": [-6.3, -7.4, -7.6], "HSE06-D3(BJ)": [-9.0, -9.9, -9.7], "ωB97M-V": [-8.7, -9.1, -9.5], "spread": [3.8, 3.5, 2.3]}, "other_reactions": [{"equation": "Ru(dmbd)(CO)₃ → Ru(dmbd)(CO)₂* + CO", "r²SCAN+rVV10": {"reaction_energy_with_the_by_product_in_the_gas_eV": 1.06}}]}}, "inhibitor_on_the_clean_surfaces": {"Ru(0001)": {"cell": "1.01 nm², 64 atoms before the gas, 3×3 k-points and 540 eV", "whole_molecule": {"held_by": "4 bonds between its C and the face's Ru, 2 bonds between its O and the face's Ru and 1 bond between its H and the face's Ru", "shortest_distances_Å": {"its C to the face's Ru": 2.18, "its O to the face's Ru": 2.11, "its H to the face's Ru": 1.83}, "its_most_stretched_bond": "C–H, by 9%", "bader_charge_of_the_bound_molecule_e": -0.6, "binding_energy_eV": {"r²SCAN+rVV10": -2.17, "rev-vdW-DF2": -1.67, "optB88-vdW": -1.52, "spread": "0.65 eV (30%)"}, "vibrations": "calculated", "desorption": {"log10_prefactor_per_second_at_250_C": 20.0, "log10_rate_constant_per_second": {"r²SCAN+rVV10": [-6.1, -1.1, 2.3], "rev-vdW-DF2": [-0.2, 3.7, 6.3], "optB88-vdW": [1.5, 5.1, 7.5], "spread": [7.6, 6.2, 5.2]}}}, "fastest_reaction_by_r²SCAN+rVV10_at_250_C": {"equation": "Hacac → C₅H₇O₂* + H*, by C–H scission", "doubts": ["Some of these results are doubtful; see the notes after them."], "sort": "scission of one of its C–H bonds", "lengths_at_its_top_Å": {"C–H, parting": 1.39}, "bader_charge_of_the_gas's_atoms_at_its_end_e": -1.01, "barrier_eV": {"r²SCAN+rVV10": 0.03, "rev-vdW-DF2": 0.03, "optB88-vdW": 0.06, "spread": "0.03 eV"}, "reaction_energy_eV": {"r²SCAN+rVV10": -3.0, "rev-vdW-DF2": -2.44, "optB88-vdW": -2.28, "spread": "0.72 eV (24%)"}, "vibrations": "calculated", "notes_on_the_results": {"doubts": ["Its reaction energy is that of a lower form of the product, to which no way was calculated."]}}, "log10_rate_of_the_fastest_reaction_per_site_per_second": {"r²SCAN+rVV10": [5.4, 5.4, 5.3], "rev-vdW-DF2": [5.4, 5.4, 5.3], "optB88-vdW": [5.4, 5.4, 5.3], "spread": [0.0, 0.0, 0.0]}, "other_reactions": [{"equation": "Hacac → acac* + H*, by O–H scission", "doubts": ["Some of these results are doubtful; see the notes after them."], "r²SCAN+rVV10": {"reaction_energy_eV": -2.68}, "notes_on_the_results": {"doubts": ["Its reaction energy is that of a lower form of the product, to which no way was calculated."]}}]}, "SiOCH": {"cell": "1.45 nm², 109 atoms before the gas, 1×1 k-points and 540 eV", "whole_molecule": {"held_by": "1 hydrogen bond between its O and the face's H", "shortest_distances_Å": {"its O to the face's H": 1.67}, "bader_charge_of_the_bound_molecule_e": 0.04, "binding_energy_eV": {"r²SCAN+rVV10": -0.84, "rev-vdW-DF2": -0.79, "optB88-vdW": -1.01, "HSE06-D3(BJ)": -0.89, "ωB97M-V": -0.87, "spread": "0.22 eV (26%)"}, "vibrations": "calculated", "desorption": {"log10_prefactor_per_second_at_250_C": 17.5, "log10_rate_constant_per_second": {"r²SCAN+rVV10": [8.8, 10.5, 11.6], "rev-vdW-DF2": [9.4, 11.0, 12.0], "optB88-vdW": [6.8, 8.9, 10.3], "HSE06-D3(BJ)": [8.2, 10.0, 11.2], "ωB97M-V": [8.5, 10.2, 11.4], "spread": [2.6, 2.1, 1.7]}}}, "fastest_reaction_by_r²SCAN+rVV10_at_250_C": {"equation": "OH* + Hacac → acac* + H₂O", "doubts": ["Its top is the highest structure on the lowest way through all that DFT's search calculated, and may be no true saddle.", "Some of these results are doubtful; see the notes after them."], "sort": "condensation of its O–H with the face's O–H group", "lengths_at_its_top_Å": {"O–H, parting": 2.33, "Si–O, parting": 2.37, "H–O, forming": 0.98, "Si–O, forming": 1.65}, "barrier_eV": {"r²SCAN+rVV10": 1.14, "rev-vdW-DF2": 1.24, "optB88-vdW": 1.19, "HSE06-D3(BJ)": 1.22, "ωB97M-V": 1.07, "spread": "0.17 eV (15%)"}, "reaction_energy_with_the_by_product_in_the_gas_eV": {"r²SCAN+rVV10": 0.31, "rev-vdW-DF2": 0.36, "optB88-vdW": 0.1, "HSE06-D3(BJ)": 0.22, "ωB97M-V": 0.09, "spread": "0.27 eV (87%)"}, "the_same_with_the_product_settled_to_a_lower_form_which_the_rates_do_not_use_eV": {"r²SCAN+rVV10": 0.0, "rev-vdW-DF2": 0.05, "optB88-vdW": -0.13, "HSE06-D3(BJ)": -0.03, "ωB97M-V": -0.12, "spread": "0.18 eV"}, "desorption_barrier_of_the_by_product_eV": {"r²SCAN+rVV10": 0.28, "rev-vdW-DF2": 0.21, "optB88-vdW": 0.26, "HSE06-D3(BJ)": 0.23, "ωB97M-V": 0.26, "spread": "0.07 eV (25%)"}, "vibrations": "calculated", "log10_prefactor_per_second_at_250_C": 11.7, "notes_on_the_results": {"doubts": ["An approximate top stands in for its transition state, so its rate is rough."]}}, "log10_rate_of_the_fastest_reaction_per_site_per_second": {"r²SCAN+rVV10": [-5.6, -4.7, -4.0], "rev-vdW-DF2": [-7.5, -6.2, -5.3], "optB88-vdW": [-4.3, -3.6, -3.1], "HSE06-D3(BJ)": [-6.1, -5.0, -4.3], "ωB97M-V": [-4.4, -3.7, -3.2], "spread": [3.2, 2.6, 2.2]}, "other_reactions": [{"equation": "Hacac → acac* + H*, by O–H scission, opening one of the face's Si–O bonds", "r²SCAN+rVV10": {"reaction_energy_eV": -1.02}, "notes_on_the_results": {"doubts": ["A path with a saddle 0.10 eV lower was passed over, for its poorer product or its other stages."]}}]}}, "inhibitor_layers": {"Ru(0001)": {"form": "a layer of C₅H₇O₂ from Hacac, held by C–Ru and O–Ru bonds (Hacac → C₅H₇O₂* + ½ H₂)", "molecules_in_the_cell": 4, "molecules_per_nm2": 2.5, "height_Å": 4.5, "bonds_to_the_face": {"C–Ru": {"for_each_molecule": 3.0, "mean_Å": 2.25}, "O–Ru": {"for_each_molecule": 1.8, "mean_Å": 2.17}}, "share_of_the_face_hidden_from_above": 0.89, "widest_opening_from_above_Å": 1.5, "widest_opening_with_one_missing_Å": 3.9, "energy_of_adding_the_first_eV": {"r²SCAN+rVV10": -2.35, "rev-vdW-DF2": -1.91, "optB88-vdW": -1.8, "spread": "0.55 eV (23%)"}}, "SiOCH": {"form": "a layer of C₅H₇O₂ from Hacac, held by O–Si bonds, in place of some of the face's OH (Hacac + OH* → C₅H₇O₂* + H₂O)", "doubts": ["Some of these results are doubtful; see the notes after them."], "molecules_in_the_cell": 1, "molecules_per_nm2": 0.7, "height_Å": 2.1, "bonds_to_the_face": {"O–Si": {"for_each_molecule": 2.0, "mean_Å": 1.8}}, "share_of_the_face_hidden_from_above": 0.25, "widest_opening_from_above_Å": 8.6, "face's_protons_left_in_the_cell": {"O–H": 1}, "energy_of_adding_the_first_eV": {"r²SCAN+rVV10": 0.0, "rev-vdW-DF2": 0.04, "optB88-vdW": -0.14, "HSE06-D3(BJ)": -0.03, "ωB97M-V": -0.12, "spread": "0.18 eV"}, "notes_on_the_results": {"doubts": ["By r²SCAN+rVV10 this form wouldn't be taken up in 100 s at 100 Pa and then stay for a second, between 100 and 300 °C, so the layer may not form.", "The layer that we call full hides 25% of the face, not counting the face's own groups, and has an opening 8.6 Å wide. Molecules in another form might fill that."]}}}, "precursor_on_a_full_layer": {"Ru(0001)": {"cell": "1.57 nm², with 156 atoms in the slab and its layer, 2×2 k-points and a cutoff of 540 eV", "doubts": ["Some of these results are doubtful; see the notes after them."], "not_searched": ["The products of an attack at a lone pair of the inhibitor's O didn't keep their bonds as DFT relaxed them."], "whole_molecule": {"held_by": "no bond or hydrogen bond, going by distances", "shortest_distances_Å": {"its H to an inhibitor's H": 2.1}, "height_of_its_Ru_above_the_undisturbed_layer's_highest_heavy_atom_Å": 0.5, "bader_charge_of_the_bound_molecule_e": -0.01, "binding_energy_eV": {"r²SCAN+rVV10": -0.79, "rev-vdW-DF2": -0.66, "optB88-vdW": -0.94, "spread": "0.28 eV (35%)"}, "vibrations": "estimated", "desorption": {"log10_prefactor_per_second_at_250_C": 18.4, "log10_rate_constant_per_second": {"r²SCAN+rVV10": [10.4, 11.9, 13.0], "rev-vdW-DF2": [11.9, "at once", "at once"], "optB88-vdW": [8.6, 10.5, 11.7], "spread": [3.3, null, null]}}}, "fastest_reaction_by_r²SCAN+rVV10_at_250_C": {"equation": "Ru(dmbd)(CO)₃ → C₉H₉O₃Ru* + H*, by C–H scission", "doubts": ["Some of these results are doubtful; see the notes after them."], "sort": "scission of one of its C–H bonds", "lengths_at_its_top_Å": {"C–H, parting": 1.95}, "barrier_eV": {"r²SCAN+rVV10": 1.8, "rev-vdW-DF2": 1.83, "optB88-vdW": 1.94, "spread": "0.14 eV (8%)"}, "top_eV": {"r²SCAN+rVV10": 1.01, "rev-vdW-DF2": 1.17, "optB88-vdW": 1.0, "spread": "0.17 eV (17%)"}, "reaction_energy_eV": {"r²SCAN+rVV10": 0.42, "rev-vdW-DF2": 0.55, "optB88-vdW": 0.28, "spread": "0.27 eV (64%)"}, "vibrations": "estimated", "log10_prefactor_per_second_at_250_C": 12.4, "notes_on_the_results": {"doubts": ["By r²SCAN+rVV10 at 250 °C its H could return within a second, so its rate holds only if that H is carried off.", "Its saddle wasn't followed down to the reactants and the products.", "Its product has a RuC₉H₉O₃ with no bond to the face or the layer. Whether that would stay wasn't calculated.", "The single point of the reaction's top lies 0.05 eV below the run that made its structure, so the two are probably in different electronic states."]}}, "log10_rate_of_the_fastest_reaction_per_site_per_second": {"r²SCAN+rVV10": [-13.1, -11.0, -9.6], "rev-vdW-DF2": [-14.9, -12.5, -10.8], "optB88-vdW": [-13.0, -10.9, -9.5], "spread": [1.9, 1.6, 1.3]}, "notes_on_the_results": {"doubts": ["The whole precursor also has a lower state between the inhibitors. The rates don't wait in it, and so may be too high where it's cool."]}}, "SiOCH": "It wasn't calculated, since this layer isn't shown to stay at any of these temperatures, by any of the methods."}, "precursor_on_a_layer_with_one_molecule_missing": {"Ru(0001)": {"cell": "1.57 nm², with 142 atoms in the slab and its layer, 2×2 k-points and a cutoff of 540 eV", "doubts": ["Some of these results are doubtful; see the notes after them."], "whole_molecule": {"held_by": "bonding of its C to the face's Ru, bonding of its Ru to the face's Ru and bonding of its O to the face's Ru", "shortest_distances_Å": {"its C to the face's Ru": 1.93, "its Ru to the face's Ru": 2.65}, "height_of_its_Ru_above_the_undisturbed_layer's_highest_heavy_atom_Å": -0.4, "bader_charge_of_the_bound_molecule_e": -0.85, "binding_energy_eV": {"r²SCAN+rVV10": -1.04, "rev-vdW-DF2": -0.69, "optB88-vdW": -0.9, "spread": "0.35 eV (34%)"}, "vibrations": "estimated", "desorption": {"log10_prefactor_per_second_at_250_C": 20.4, "log10_rate_constant_per_second": {"r²SCAN+rVV10": [8.7, 10.9, 12.4], "rev-vdW-DF2": [12.9, "at once", "at once"], "optB88-vdW": [10.3, 12.3, "at once"], "spread": [4.2, null, null]}}}, "fastest_reaction_by_r²SCAN+rVV10_at_250_C": {"equation": "Ru(dmbd)(CO)₃ → Ru(dmbd)(CO)₂* + CO*", "doubts": ["Some of these results are doubtful; see the notes after them."], "sort": "scission of its Ru–CO bond", "reaction_energy_eV": {"r²SCAN+rVV10": -3.39, "rev-vdW-DF2": -2.79, "optB88-vdW": -2.63, "spread": "0.76 eV (22%)"}, "vibrations": "estimated", "notes_on_the_results": {"doubts": ["No barrier was found on the path to its product, so its rate is an upper limit.", "That nothing hinders its way from the gas is the learned potential's finding alone.", "Its own way in had a hump, which isn't counted, since in the learned potential another pose gets to the face more easily. No path between the two was searched."]}}, "log10_rate_of_the_fastest_reaction_per_site_per_second": {"r²SCAN+rVV10": [4.2, 4.1, 4.1], "rev-vdW-DF2": [4.2, 4.1, 3.8], "optB88-vdW": [4.2, 4.1, 2.8], "spread": [0.0, 0.0, 1.3]}, "other_reactions": [{"equation": "Ru(dmbd)(CO)₃ → C₉H₉O₃Ru* + H*, by C–H scission", "doubts": ["Some of these results are doubtful; see the notes after them."], "r²SCAN+rVV10": {"reaction_energy_eV": -1.39}, "notes_on_the_results": {"doubts": ["The search moved inhibitors by up to 1.6 Å across the face, and the energies include that. No barrier to those moves was calculated, so the layer may block more than this shows."]}}], "notes_on_the_results": {"doubts": ["The search moved inhibitors by up to 2.2 Å across the face, and the energies include that. No barrier to those moves was calculated, so the layer may block more than this shows."]}}, "SiOCH": "It wasn't calculated, since this layer isn't shown to stay at any of these temperatures, by any of the methods."}, "comparison": {"about": "These are calculated steps on ideal slabs, and no forecast of whether or where a film grows, even where the methods agree. A rule that we built on such steps called 22 of 50 published cases of selective deposition rightly (44%), where always saying “no selectivity” gets 25. What follows comes from the same states as the rates above. The precursor's uptake is how often an empty site gains it for at least a second. Where the bound molecule stays that long, every collision is assumed to count, less any that a calculated saddle before that state turns back. Otherwise it's the collisions times the chance of its likeliest reaction that leaves its central atom there. It has a range where a product can fall back or carry that atom off, or where the whole molecule, if it ignored its neighbours, would fill most sites but leaves within a second, as the further step that uses that state up takes a second or no time. Where r²SCAN+rVV10 has a by-product leave within that second, its calculated exit is the further step, and gives no range. By our own criterion the inhibitor stays where a lone molecule takes the layer's form within 100 s at 100 Pa, and then can't return to the gas within a second. A form that loses an H to a metal, or an acidic one to a bare metallic nitride's N or a metal's adsorbed O (whose hop to the metal is assumed), stays instead unless it's over 0.2 eV uphill in free energy, with that H adsorbed or gone as H₂ at 0.1 Pa, and always where we lack the H's energy. The layer is then taken to be complete, unless heat removes one of its molecules, or takes one over the top of a scission on a metal (other than a β hydrogen's), within a second, which may only thin it, and the precursor then has no rate. Nor has it where a form that wouldn't last crosses such a top, or loses one of two fragments other than H, sooner than it returns to the gas. Otherwise, where no form stays the surface is taken to be clean, though a few molecules may still break there, and where only another form does, whose layer wasn't calculated, the precursor has no rate. A layer is full by our own cut-off on what a further molecule gains, and a missing molecule's site is as it was before the inhibitor came. Further bonds, cross-links and reactions of a molecule's leftover ligands are left out, and only a few sorts of loss were searched. A form that has given off a by-product is assumed not to return, though on a hydroxylated oxide it might, by taking a neighbouring OH's proton.", "the_inhibitor's_fate": {"Ru(0001)": {"note": "These leave out its decomposition, which has no calculated rate.", "r²SCAN+rVV10": ["stays unless it decomposes", "stays unless it decomposes", "stays unless it decomposes"], "rev-vdW-DF2": ["stays unless it decomposes", "stays unless it decomposes", "stays but may not fill its layer"], "optB88-vdW": ["stays unless it decomposes", "stays unless it decomposes", "stays but may not fill its layer"]}, "SiOCH": {"r²SCAN+rVV10": ["reacts too slowly to stay", "reacts too slowly to stay", "reacts too slowly to stay"], "rev-vdW-DF2": ["reacts too slowly to stay", "reacts too slowly to stay", "reacts too slowly to stay"], "optB88-vdW": ["reacts too slowly to stay", "reacts too slowly to stay", "reacts too slowly to stay"], "HSE06-D3(BJ)": ["reacts too slowly to stay", "reacts too slowly to stay", "reacts too slowly to stay"], "ωB97M-V": ["reacts too slowly to stay", "reacts too slowly to stay", "reacts too slowly to stay"]}}, "log10_of_the_precursor's_uptake_on_Ru(0001)_over_that_on_SiOCH": {"without the inhibitor": {"r²SCAN+rVV10": [13.3, "12.0 to 13.6", "11.1 to 13.7"], "rev-vdW-DF2": [14.3, "12.6 to 15.0", "11.6 to 14.0"], "optB88-vdW": [10.5, "9.7 to 11.5", "9.2 to 11.7"], "spread": [3.8, 3.5, 2.4]}}, "at_250_C": {"the inhibitor": "By r²SCAN+rVV10, on Ru(0001) the inhibitor stays unless it decomposes, and on SiOCH it reacts too slowly to stay. On Ru(0001) no rate is given for the layer's loss by heat or H₂. On SiOCH the inhibitor would react in about 10^4.7 s, so a longer dose or a slightly lower barrier would leave some of it. On SiOCH the inhibitor's own barrier is rough, as its top is no saddle. The film's own surface is like Ru(0001), so in this model further doses of the inhibitor would fare on the film as they do there.", "without the inhibitor": "By r²SCAN+rVV10, on Ru(0001) the precursor binds by 4.1 eV and stays, and is assumed to be taken up at every collision, which is an upper limit, as any barrier on its way in is left out. On SiOCH the precursor is taken up by reacting (O–H* + Ru(dmbd)(CO)₃ → O–Ru(CO)₃(dmbd·H)*), at about 10^-9 s⁻¹, or at about 10^-8 s⁻¹ if that product, which can fall back, is used up at once. On SiOCH that reaction may have an easier way than the one that is given, so the rate may be too low. Its calculated uptake is at least tenfold faster on Ru(0001) by all 3 methods."}}}